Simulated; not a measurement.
{"formula": "K2CrI4", "space_group": "I4/mmm", "property": "Bader charges", "method": {"name": "r²SCAN+U+rVV10 (U = 1 eV on Cr), with Bader's analysis of the density", "program": "our DFT code", "known_error": "In our tests on over 100 crystals, our DFT code's and VASP's mean charges of an element differed by 0.01 e in the median, and by about 0.3 e at most, in perchlorates, where our DFT code's match a calculation with all the electrons."}, "notes": ["A Bader charge is not an oxidation state: in a salt it's usually smaller, and in an alloy it also counts how the atoms share the space.", "Our own script averages the atoms' charges, and gives any maximum of the density on a bond between two like atoms of a non-metal or metalloid to those atoms.", "Electrons between the atoms, as in an electride, count as an atom's unless the density has a maximum there.", "The values leave out spin–orbit coupling.", "The remaining notes are on the crystal's structure and ground state.", "r²SCAN+U+rVV10 can choose the wrong magnetic order, or give one to a crystal that really has none."], "caution": "The crystal's structure or ground state is in some doubt; see the notes after the results.", "values": {"mean_charges_e": {"K": 0.86, "Cr": 1.1, "I": -0.7}, "mean_basin_volumes_Å3": {"K": 24.5, "Cr": 13.2, "I": 51.9}}, "structure": {"cell": {"a": 5.689, "c": 17.152}, "sites": [["K", "4e", 0, 0, 0.3653], ["Cr", "2a", 0, 0, 0], ["I", "4c", 0, 0.5, 0], ["I", "4e", 0, 0, 0.1642]], "relaxed_in": "r²SCAN+U+rVV10 (U = 1 eV on Cr)", "starting_structure": "a calculated one from the Alexandria database"}, "ground_state": {"method": "r²SCAN+U+rVV10", "program": "our DFT code", "energy_above_hull_meV_per_atom": 59, "magnetic_order": "ferromagnetic", "kind_of_order_is_decided_in_this_method": false}, "notes_on_the_results": {"notes": ["The basins leave out 3% of the cell, where the density is under 0.001 electrons per bohr³.", "The remaining notes are on the crystal's structure and ground state.", "The magnetic order is undecided, since the lowest states are too close to rank with confidence.", "The Cr ions lie on a symmetry axis and, by a rough count from the net moment, may have their d level partly filled, and no run started from a Jahn–Teller distortion that alternates from ion to ion. So r²SCAN+U+rVV10 could have missed a gap that needs such a distortion, or an order of the orbitals or charges.", "The crystal comes out as a metal with its U, which suits insulators: a U favours moments, and an order of charges or orbitals that would open a gap can be missed."]}, "run_times": {"this_property": ["Our DFT code, r²SCAN+U+rVV10 single point with Bader charges (7 atoms, 288 k-points, spin-polarised): 17 s on 16 vCPUs (Intel Xeon)."]}}